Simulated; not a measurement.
{"formula": "K2MnCr2S6", "space_group": "C2/m", "property": "orbital make-up of the electronic states", "method": {"name": "r²SCAN, with Löwdin's projections of the states", "program": "our DFT code", "known_error": "In our tests on 61 crystals, our DFT code and VASP agreed within 0.05 eV on a centre and 1 point on a share nine times in ten, but another choice of orbitals often changes a share by 10 to 60% of itself, and typically moves a centre by 0.1 eV, or by 0.3 for an early metal's d and 0.7 for a metal's p."}, "notes": ["Our DFT code projects the states on free atoms' orbitals, made orthogonal by Löwdin's method, and our own script averages over energy, so counts and shares are approximate.", "A shell's centre is the mean energy of the middle 80% of its filled states, over all its element's atoms, and its marks are the means around their 10% and 90% points. Its count includes its share of the bonds, so a formally empty shell has one too.", "Energies are from the valence-band top, and states are counted down to −12 eV, or −17 for K 3p, Cr 3d and S 3p. A shell may have gaps between its marks, so its centre is a mean and needn't be a level. Weight in a distant band can pull a mark far out, and the centre too.", "The shares of the highest filled and the lowest empty state are means over any states that are degenerate with them. Those within 0.3 eV can differ, since a flatter band nearby can outweigh that state.", "The rest of the states lies in shells that aren't named, such as most elements' outer s, or in no orbital, as between the atoms. Most metals' empty p shells aren't projected on, so their neighbours' counts and shares take in part of that weight.", "The remaining notes are on the crystal's structure and ground state.", "r²SCAN can choose the wrong magnetic order, or give one to a crystal that really has none."], "caution": "The crystal's structure or ground state is in some doubt; see the notes after the results.", "values": {"filled_shells": {"K 3p": {"electrons_per_atom": 6.0, "centre_eV": -13.94, "lower_mark_eV": -14.2, "upper_mark_eV": -13.5}, "Mn 3d": {"electrons_per_atom": 5.2, "centre_eV": -3.4, "lower_mark_eV": -4.7, "upper_mark_eV": -1.9}, "Cr 3d": {"electrons_per_atom": 4.7, "centre_eV": -1.95, "lower_mark_eV": -5.1, "upper_mark_eV": -0.5}, "S 3p": {"electrons_per_atom": 4.8, "centre_eV": -2.64, "lower_mark_eV": -4.5, "upper_mark_eV": -0.7}}, "shares_within_0.3_eV_of_the_valence_band_top_percent": {"S 3p": 69, "Cr 3d": 27, "Mn 3d": 1, "the rest": 3}, "shares_within_0.3_eV_of_the_conduction_band_bottom_percent": {"S 3p": 57, "Mn 3d": 29, "Cr 3d": 6, "the rest": 7}, "shares_of_the_highest_filled_state_percent": {"S 3p": 97, "Cr 3d": 1, "the rest": 2}, "shares_of_the_lowest_empty_state_percent": {"S 3p": 48, "Mn 3d": 29, "Cr 3d": 9, "the rest": 13}, "other_spins_edge_below_the_valence_band_top_eV": 0.11, "other_spins_edge_above_the_conduction_band_bottom_eV": 0.43, "top_and_bottom_have_opposite_spins": false}, "structure": {"cell": {"a": 6.114, "b": 10.579, "c": 7.625, "beta": 105.77}, "sites": [["K", "4g", 0, 0.1681, 0], ["Mn", "2c", 0, 0, 0.5], ["Cr", "4h", 0, 0.3327, 0.5], ["S", "4i", 0.27, 0, 0.3255], ["S", "8j", 0.2239, 0.1632, 0.6745]], "relaxed_in": "r²SCAN", "starting_structure": "a calculated one from the Alexandria database"}, "ground_state": {"method": "r²SCAN", "program": "our DFT code", "energy_above_hull_meV_per_atom": 3, "magnetic_order": "ferromagnetic", "kind_of_order_is_decided_in_this_method": false}, "notes_on_the_results": {"notes": ["The highest energy at which K 3p holds most of the states is −13.70 eV, with no empty range between that and the next filled states.", "The remaining notes are on the crystal's structure and ground state.", "The magnetic order is undecided, since the lowest states are too close to rank with confidence.", "The gap depends on the order: in r²SCAN and on the same k-points, another state, with opposed spins and no net moment, has a gap that is 0.08 eV wider.", "Without a U, the gap in r²SCAN of a compound with moments on an open d shell can be several times too narrow."]}, "run_times": {"this_property": ["Our DFT code, r²SCAN single point with density of states (11 atoms, 100 k-points, 968-point k-mesh for the density of states, spin-polarised): 83 s on 16 vCPUs (Intel Xeon)."]}}